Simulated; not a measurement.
{"formula": "Sr2MgPt4Sn3", "space_group": "P-4m2", "property": "plasma frequency and Fermi velocity", "method": {"name": "r²SCAN", "program": "The DFT code and BoltzTraP2 26.3.1", "known_error": "In our tests on 28 metals, its plasma frequencies missed the measured ones by 13% in the median and were mostly too high, most of all in the magnets Fe and FeSn, at 1.7 and 2.6 times the measured."}, "notes": ["BoltzTraP2 interpolated the bands from 1470 irreducible k-points. The sums over the Fermi surface are at 300 K, without spin–orbit coupling. The plasma frequency is Drude's, unscreened. All electrons are taken to have one mean free path λ, which isn't calculated. Correlations that make electrons heavier are left out."], "structure": {"cell": {"a": 4.592, "c": 10.83}, "sites": [["Sr", "2g", 0, 0.5, 0.2566], ["Mg", "1a", 0, 0, 0], ["Pt", "1c", 0.5, 0.5, 0.5], ["Pt", "1d", 0, 0, 0.5], ["Pt", "2g", 0, 0.5, 0.8699], ["Sn", "1b", 0.5, 0.5, 0], ["Sn", "2g", 0, 0.5, 0.6262]], "relaxed_in": "r²SCAN", "starting_structure": "a calculated one from the Alexandria database"}, "values": {"plasma_frequency_eV": 4.43, "rms_fermi_velocity_1e5_m_per_s": 5.75, "resistivity_times_mean_free_path_1e-16_ohm_m2": 15.2, "lowest_plasma_frequency_eV": 3.68, "highest_plasma_frequency_eV": 4.76, "resistivity_times_mean_free_path_along_best_axis_1e-16_ohm_m2": 12.9, "resistivity_times_mean_free_path_along_worst_axis_1e-16_ohm_m2": 23.7}, "ground_state": {"method": "r²SCAN", "program": "dft", "energy_above_hull_meV_per_atom": 26, "magnetic_order": "none"}, "notes_on_the_results": {"notes": ["The plasma frequency is 4.76 eV in the ab plane and 3.68 along c, with a root mean square of 4.43. On their own k-mesh, these sums have 0.52 states per eV and atom at the Fermi level.", "The resistivity times λ is 12.9 × 10⁻¹⁶ Ω m² in the ab plane and 23.7 along c, with a harmonic mean of 15.2."]}, "run_times": {"this_property": ["r²SCAN single point with band energies (10 atoms, 196 k-points, bands at 40 k-points): 35 s on 4 vCPUs (AMD EPYC).", "r²SCAN single point with band energies, 9 runs (10 atoms, 196 k-points): from 16 s (bands at 228 k-points) to 50 s (bands at 735 k-points) on 16 vCPUs (AMD EPYC), summing to 4.8 min.", "BoltzTraP2, band interpolation and Boltzmann transport, 5 runs (10 atoms, 8 bands): from 5 s (40 irreducible k-points) to 18 s (1,470 irreducible k-points) on 4 vCPUs (AMD EPYC), summing to 41 s.", "Together these used 82 vCPU-minutes."]}}